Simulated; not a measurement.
{"formula": "ScRuIrGa", "space_group": "F-43m", "property": "plasma frequency and Fermi velocity", "method": {"name": "r²SCAN", "program": "The DFT code and BoltzTraP2 26.3.1", "known_error": "In our tests on 28 metals, its plasma frequencies missed the measured ones by 13% in the median and were mostly too high, most of all in the magnets Fe and FeSn, at 1.7 and 2.6 times the measured."}, "notes": ["BoltzTraP2 interpolated the bands from 120 irreducible k-points. The sums over the Fermi surface are at 300 K, without spin–orbit coupling. The plasma frequency is Drude's, unscreened. All electrons are taken to have one mean free path λ, which isn't calculated. Correlations that make electrons heavier are left out."], "values": {"plasma_frequency_eV": 4.87, "rms_fermi_velocity_1e5_m_per_s": 4.47, "resistivity_times_mean_free_path_1e-16_ohm_m2": 9.94}, "structure": {"cell": {"a": 6.203}, "sites": [["Sc", "4a", 0, 0, 0], ["Ru", "4c", 0.25, 0.25, 0.25], ["Ir", "4d", 0.75, 0.75, 0.75], ["Ga", "4b", 0.5, 0.5, 0.5]], "relaxed_in": "r²SCAN", "starting_structure": "a calculated one from the Alexandria database"}, "ground_state": {"method": "r²SCAN", "program": "dft", "energy_above_hull_meV_per_atom": 33, "magnetic_order": "none"}, "notes_on_the_results": {"notes": ["On their own k-mesh, these sums have 0.68 states per eV and atom at the Fermi level."]}, "run_times": {"this_property": ["r²SCAN single point with band energies, 3 runs (4 atoms, 9×9×9 k-mesh): from 8 s (bands at 56 k-points) to 15 s (bands at 320 k-points) on 4 vCPUs, summing to 31 s.", "BoltzTraP2, band interpolation and Boltzmann transport, 2 runs (4 atoms, 3 bands): 7 s (56 irreducible k-points) and 7 s (120 irreducible k-points) on 4 vCPUs (AMD EPYC).", "Together these used 3.0 vCPU-minutes."]}}